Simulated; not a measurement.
{"formula": "MnVCl4", "space_group": "Imma", "property": "relaxed structure and formation energy", "method": {"name": "r²SCAN+U (U = 1.7 eV on Mn and 1 eV on V)", "program": "dft", "known_error": "On oxides and halides with a U in our tests, it missed measured formation enthalpies by 0.03 eV per atom and volumes by 1% on average. Its competing phases and elements may have used any of our builds. Put on one zero, their energies agreed within 0.13 meV per atom in nine of ten, but about one magnetic run in fifty ended in another state."}, "notes": ["A learned potential took the relaxation's first steps, and DFT finished it. No distortion of lower symmetry was looked for, except any that an order of spins or orbitals brings, so the crystal may be unstable against one.", "The hull is built from a list of measured and predicted phases of these elements, in the same method. Most of those were relaxed by a learned potential and then loosely by DFT, which in a few left the potential's cell as it was.", "The energies of the metals with a U, and of O₂, F₂ and Cl₂, each have a shift that is fitted to measured formation enthalpies.", "A label such as Cl1 counts that element's sites, in the structure's order.", "The formation energy is relative to Mn's fitted energy, V's fitted energy and Cl₂'s fitted energy.", "Our list of phases has no other structure of this formula, so none was compared.", "Its gap is called direct or indirect in the zone of the magnetic cell, which is twice as large as the crystal's primitive cell and folds its bands.", "In our tests on five chlorides and bromides, the gap in r²SCAN with a U was up to 1.5 eV too narrow.", "r²SCAN+U can choose the wrong magnetic order, or give one to a crystal that really has none."], "caution": "Some of these results are doubtful; see the notes after them.", "values": {"formation_energy_eV_per_atom": -1.626, "energy_above_hull_meV_per_atom": 1, "band_gap_eV": 3.08, "gap_is_direct": true, "least_direct_gap_eV": 3.08, "density_g_per_cm3": 2.95, "volume_Å3_per_atom": 23.24, "magnetic_order": "antiferromagnetic", "kind_of_order_is_decided_in_this_method": false, "net_moment_μB_per_formula_unit": 0.0, "dimensions_of_bonding": 3, "is_polar": false, "nearest_neighbours_Å": {"V–Cl": 2.51, "Mn–Cl": 2.55}, "neighbours": {"Mn": "6 Cl at 2.55 Å [MnCl₆ octahedron, angles 86 to 94°]", "V": "6 Cl at 2.51 Å [VCl₆ octahedron]", "Cl1": "2 V at 2.51 Å and 1 Mn at 2.55 Å", "Cl2": "1 V at 2.51 Å and 2 Mn at 2.55 Å"}, "shortest_distances_of_other_pairs_Å": {"V–V": 3.62, "Mn–V": 3.67, "Mn–Mn": 3.71}, "lowest_mixture_of_other_formulas": [{"formula": "MnCl2", "space_group": "R-3m", "share_of_atoms": 0.5, "formation_energy_eV_per_atom": -1.637, "structure_is_from": "the Materials Project"}, {"formula": "VCl2", "space_group": "P-3m1", "share_of_atoms": 0.5, "formation_energy_eV_per_atom": -1.615, "structure_is_from": "the Materials Project"}], "energy_above_that_mixture_meV_per_atom": 1}, "structure": {"cell": {"a": 7.232, "b": 7.42, "c": 10.395}, "sites": [["Mn", "4a", 0, 0, 0], ["V", "4c", 0.25, 0.25, 0.25], ["Cl", "8h", 0, 0.0157, 0.2451], ["Cl", "8i", 0.2416, 0.25, 0.0089]], "relaxed_in": "r²SCAN+U (U = 1.7 eV on Mn and 1 eV on V)", "before_relaxation": {"source": "a calculated one from the Alexandria database", "space_group": "Imma", "cell": {"a": 7.324, "b": 7.436, "c": 10.446}, "sites": [["Mn", "4a", 0, 0, 0], ["V", "4c", 0.25, 0.25, 0.25], ["Cl", "8h", 0, 0.0216, 0.2437], ["Cl", "8i", 0.2383, 0.25, 0.0108]]}}, "notes_on_the_results": {"notes": ["Through its 6 Cl, Mn shares edges with 2 Mn and 4 V. Through its 6 Cl, V shares edges with 4 Mn and 2 V.", "The magnetic order is undecided, since the lowest states are too close to rank with confidence.", "In its magnetic order, a distortion shifts atoms by up to 0.02 Å, which is averaged out in the structure that is given.", "Occupations of the d shells' natural orbitals, out of 1 for each spin, with U = 1.7 eV on Mn and 1 eV on V: Mn, majority 1.00 × 5 and minority 0.10, 0.09, 0.02 × 3; V, majority 0.99 × 3, 0.16 × 2 and minority 0.13 × 2, 0.03 × 3."]}, "run_times": {"relaxation_and_ground_state": ["The learned potential PET-OMat, first guess at the structure, which DFT may not use (12 atoms): 6 s on 4 vCPUs (AMD EPYC).", "r²SCAN+U single point, 12 runs (spin-polarised): from 6 s (12 atoms, 45 k-points, light settings) to 23 s (24 atoms, 24 k-points, light settings) on 4 vCPUs, summing to 2.6 min.", "r²SCAN+U single point, 6 runs (spin-polarised): from 8 s (12 atoms, 45 k-points, light settings) to 31 s (12 atoms, 144 k-points) on 16 vCPUs (Intel Xeon), summing to 99 s.", "r²SCAN+U relaxation, 3 runs (spin-polarised): from 6 s (12 atoms, 45 k-points, 5 steps) to 25 s (24 atoms, 24 k-points, 4 steps) on 16 vCPUs, summing to 41 s.", "r²SCAN+U single point with band energies, 2 runs (24 atoms, 72 k-points, spin-polarised): 49 s (bands at 43 k-points) and 52 s (bands at 26 k-points) on 16 vCPUs (Intel Xeon).", "Together these used 75 vCPU-minutes."]}}